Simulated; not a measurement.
{"material": "amorphous SiO₂/largely crystalline HfO₂ with an oxide layer of 50% Lu and 50% Nb", "family": "dipole layers between amorphous silica and largely crystalline hafnia", "design": {"dopant": "Nb", "codopant": "Lu", "share": 50}, "added_cations_1e14_per_cm2": {"Lu": 3.63, "Nb": 3.63}, "method": "Learned potentials made this structure. NEP89 quenched the two films, and PET-MAD relaxed them, and then, with every mass set to 25 u, melted the middle of the stack at 5000 K, held it at 3200 K for 4.5 ps, cooled it to 1400 K in 9 ps and then to 100 K, and relaxed it. r²SCAN at 500 eV (PAW, Γ point, dipole correction) then relaxed it for up to 12 steps, towards 0.12 eV/Å. Atoms tagged 0 stayed where the potentials put them, and those tagged 2 moved as one body. The undoped stacks' and crystalline oxides' values were calculated beforehand in the DFT code, with the same PAW files. A threshold shift is the vacuum step of a blank, which is the same stack with a layer of HfO₂, less this stack's.", "check_against_measurements": "This method missed its check: for six elements, differences between mean shifts were 0.32 V off, where 0.25 was allowed and predicting no change gives 0.44. That supports a large change's direction, and not its size. The other quantities are unchecked. No measured shift was compared for Lu. No measured shift was compared for Nb.", "limits": "There is no silicon channel, gate metal or fixed charge, and the layer was put at the interface by hand. The potentials have no explicit long-range electrostatics. PET-MAD's energies favour large dipoles more than r²SCAN's do, so it probably exaggerates differences between layers. The slab's free faces can set its gap. The melt's height is fixed by an assumed volume for each oxide, which the added thickness mostly repeats.", "note": "This is one small glass. Its step scatters from glass to glass by 0.6 to 1.2 V, depending on the layer, so only the mean of many is a prediction. A state's shares are as the DFT code divides it among the atoms, and another division would give other shares.", "zero_of_the_shifts": "The blank only adds HfO₂ to HfO₂, which should shift nothing, yet its vacuum step lies 0.26 ± 0.05 V from that of the stack with no layer, for an unknown cause. So the zero of these shifts is unsure by about that much, and those from the blank were mostly more negative than the measured ones.", "threshold_shift_of_all_cells_V": {"mean": 0.104, "standard_error": 0.074, "cells": 128, "mean_from_the_stack_with_no_layer": 0.369}, "r2SCAN": {"vacuum_step_hafnia_less_silica_eV": -2.548, "slab_gap_eV": 1.923, "highest_filled_state_shares": {"Si": 0.03, "O": 0.93, "Hf": 0.0, "Nb": 0.0, "Lu": 0.04}, "lowest_empty_state_shares": {"Si": 0.0, "O": 0.32, "Hf": 0.07, "Nb": 0.61, "Lu": 0.0}, "threshold_shift_V": 1.144, "largest_force_left_eV_per_angstrom": 0.543, "dopants": {"Lu": {"effective_coordination_number": 5.06, "oxygen_bond_angstrom": 2.188, "share_of_its_oxygens_on_Si": 0.4, "share_of_its_oxygens_on_Hf": 0.45}, "Nb": {"effective_coordination_number": 4.91, "oxygen_bond_angstrom": 1.94, "share_of_its_oxygens_on_Si": 0.17, "share_of_its_oxygens_on_Hf": 0.67}}, "Si_O_Si_bridges": 41, "oxygens_on_one_Si": 14, "O_O_bonds": 0}, "structure_from_the_learned_potentials": {"cell_angstrom": [10.5, 10.5, 29.0], "elements": "Si O Si O O Si Si O Si O O O O Si O Si O O O O Si O Si O O Si Si Si O O O O Si O O Si O O O Si O O O Si O Si O O O O O O O Si Si O O O O O O O Si Si Si O Si O O Si O O O Hf O O O Hf Hf O Hf O O O O O O O O O O Hf O O O Hf O O O Hf O O O O O Hf O O O Hf O Hf O Hf Hf O Hf O O O O O Hf Hf O Hf Hf O O O Hf O Hf Hf O O Hf O O O Hf O Hf Hf O O O O O O Nb O O Lu Nb Lu O Lu O Nb O Lu O O O Nb O O", "tags": "000011000110111111111010000111101010110101001101010011001110000000001100122111212212122122211111112122112221221221221211122211112212211221222111111111111111111111111111", "positions_angstrom": [[4.75, 7.036, 8.427], [2.42, 5.132, 5.681], [0.911, 1.338, 5.946], [9.968, 1.146, 5.177], [8.341, 1.291, 11.885], [7.178, 5.56, 9.086], [4.015, 5.354, 6.059], [6.361, 6.863, 8.637], [9.177, 10.267, 5.61], [10.086, 7.411, 9.385], [5.525, 0.416, 11.976], [8.077, 5.046, 7.78], [1.368, 4.113, 16.451], [4.268, 0.554, 10.895], [5.945, 4.679, 9.767], [8.926, 7.564, 10.516], [3.161, 4.537, 10.048], [9.392, 6.279, 14.584], [4.704, 0.556, 9.318], [1.64, 9.048, 9.421], [1.86, 4.874, 9.117], [4.184, 5.686, 7.668], [1.72, 9.351, 11.058], [8.884, 2.545, 7.892], [4.571, 6.675, 5.271], [6.017, 2.934, 6.034], [1.333, 4.062, 6.274], [6.9, 9.718, 16.731], [0.466, 4.672, 9.906], [6.168, 3.113, 12.882], [3.306, 9.776, 11.244], [9.097, 10.41, 7.25], [10.095, 4.015, 11.103], [2.568, 8.235, 5.29], [3.541, 1.926, 11.217], [8.727, 3.839, 6.918], [8.521, 9.096, 10.62], [7.044, 1.446, 9.525], [7.56, 3.459, 5.829], [8.834, 6.037, 13.108], [10.188, 4.301, 6.281], [5.644, 0.1, 16.31], [1.618, 2.688, 5.44], [0.97, 7.788, 8.643], [1.866, 6.435, 8.65], [8.373, 1.831, 10.341], [4.386, 8.223, 7.367], [8.702, 3.411, 10.451], [6.209, 0.022, 7.286], [9.619, 0.984, 9.708], [0.701, 8.116, 7.108], [10.209, 9.089, 5.089], [0.451, 2.889, 11.785], [4.556, 5.276, 10.477], [6.171, 10.5, 5.656], [0.667, 1.459, 7.546], [8.113, 6.169, 10.246], [4.804, 5.226, 12.079], [4.285, 6.842, 9.975], [5.818, 1.536, 5.194], [7.659, 10.104, 5.08], [1.819, 3.884, 7.796], [4.148, 8.184, 5.744], [5.887, 1.155, 8.395], [1.2, 8.951, 5.804], [4.926, 4.071, 5.641], [9.696, 1.158, 8.136], [5.078, 9.391, 5.154], [7.281, 5.569, 13.084], [5.934, 4.686, 13.14], [1.77, 10.483, 5.816], [5.759, 2.565, 7.604], [9.302, 8.69, 17.956], [4.189, 2.425, 23.496], [0.189, 9.429, 21.908], [6.641, 4.196, 20.195], [6.292, 5.817, 18.06], [5.319, 9.642, 19.779], [6.855, 7.675, 22.393], [6.517, 0.721, 20.349], [4.192, 5.924, 23.495], [3.046, 0.676, 23.918], [1.428, 0.65, 20.248], [5.488, 7.674, 23.865], [9.028, 7.595, 20.162], [0.191, 5.927, 21.907], [5.44, 9.428, 21.909], [1.141, 5.922, 18.203], [0.236, 4.175, 23.862], [7.965, 2.425, 22.104], [7.968, 5.925, 22.102], [2.437, 4.296, 18.469], [3.481, 6.278, 19.007], [6.966, 8.076, 16.521], [4.086, 3.893, 19.715], [5.173, 5.695, 19.852], [9.096, 2.367, 18.088], [1.233, 7.603, 20.187], [8.296, 4.175, 23.915], [10.377, 5.928, 19.867], [5.437, 2.426, 21.909], [3.047, 7.676, 23.917], [1.215, 9.299, 18.331], [10.318, 2.21, 15.077], [0.186, 2.424, 21.905], [9.441, 2.424, 23.492], [3.045, 4.176, 23.92], [9.002, 7.393, 12.218], [5.487, 4.174, 23.865], [9.444, 9.424, 23.496], [9.397, 0.504, 19.929], [9.44, 5.924, 23.492], [0.239, 0.676, 23.864], [7.974, 4.079, 18.361], [1.604, 4.175, 22.392], [2.717, 9.426, 22.105], [4.971, 5.858, 16.395], [5.44, 5.925, 21.908], [7.655, 10.217, 13.724], [6.18, 7.614, 20.067], [1.383, 4.355, 20.252], [8.298, 0.677, 23.92], [4.191, 9.426, 23.494], [6.854, 0.675, 22.394], [6.34, 2.715, 17.948], [8.643, 2.071, 16.084], [7.665, 7.566, 18.461], [9.346, 4.093, 19.903], [2.714, 2.426, 22.107], [2.718, 5.924, 22.105], [5.498, 2.397, 19.788], [5.487, 0.677, 23.867], [1.604, 0.675, 22.39], [10.247, 9.243, 19.841], [1.468, 2.442, 18.444], [7.966, 9.426, 22.111], [1.606, 7.675, 22.391], [3.499, 7.199, 16.605], [8.297, 7.672, 23.919], [0.238, 7.677, 23.863], [6.853, 4.175, 22.391], [0.893, 7.719, 16.496], [2.422, 0.485, 18.477], [10.358, 2.215, 19.775], [0.85, 0.525, 16.72], [2.577, 2.27, 14.45], [3.613, 9.039, 18.738], [6.961, 2.023, 14.999], [3.195, 1.522, 16.873], [4.183, 0.909, 19.415], [6.847, 1.174, 13.067], [10.173, 9.396, 14.658], [8.97, 5.951, 18.158], [10.22, 5.628, 16.288], [10.364, 9.398, 16.41], [1.934, 1.805, 12.416], [8.471, 4.111, 16.394], [9.599, 9.552, 12.441], [6.763, 9.531, 18.421], [1.546, 2.303, 15.926], [5.35, 5.025, 14.678], [5.143, 2.156, 16.212], [9.738, 4.983, 12.322], [4.057, 4.282, 17.017], [0.926, 8.248, 11.874], [2.311, 7.627, 18.039], [0.9, 0.16, 11.677], [8.354, 10.494, 16.45]]}, "structure_after_r2SCAN": {"cell_angstrom": [10.5, 10.5, 29.0], "elements": "Si O Si O O Si Si O Si O O O O Si O Si O O O O Si O Si O O Si Si Si O O O O Si O O Si O O O Si O O O Si O Si O O O O O O O Si Si O O O O O O O Si Si Si O Si O O Si O O O Hf O O O Hf Hf O Hf O O O O O O O O O O Hf O O O Hf O O O Hf O O O O O Hf O O O Hf O Hf O Hf Hf O Hf O O O O O Hf Hf O Hf Hf O O O Hf O Hf Hf O O Hf O O O Hf O Hf Hf O O O O O O Nb O O Lu Nb Lu O Lu O Nb O Lu O O O Nb O O", "tags": "000011000110111111111010000111101010110101001101010011001110000000001100122111212212122122211111112122112221221221221211122211112212211221222111111111111111111111111111", "positions_angstrom": [[4.75, 7.036, 8.427], [2.42, 5.132, 5.681], [0.911, 1.338, 5.946], [9.968, 1.146, 5.177], [8.348, 1.158, 11.844], [7.173, 5.549, 9.056], [4.015, 5.354, 6.059], [6.361, 6.863, 8.637], [9.177, 10.267, 5.61], [10.093, 7.406, 9.41], [5.61, 0.069, 11.869], [8.077, 5.046, 7.78], [1.03, 2.897, 16.341], [4.326, 0.479, 10.89], [5.958, 4.627, 9.696], [8.964, 7.415, 10.582], [3.174, 4.451, 9.98], [9.086, 5.787, 14.742], [4.681, 0.563, 9.311], [1.673, 9.019, 9.423], [1.849, 4.853, 9.121], [4.184, 5.686, 7.668], [1.706, 9.258, 11.051], [8.884, 2.545, 7.892], [4.571, 6.675, 5.271], [6.017, 2.934, 6.034], [1.333, 4.062, 6.274], [6.466, 8.495, 16.645], [0.512, 4.642, 10.017], [6.382, 2.888, 12.687], [3.245, 9.824, 11.29], [9.097, 10.41, 7.25], [10.219, 3.866, 11.194], [2.568, 8.235, 5.29], [3.772, 1.863, 11.434], [8.727, 3.839, 6.918], [8.512, 8.926, 10.795], [7.035, 1.434, 9.542], [7.56, 3.459, 5.829], [8.778, 5.787, 13.153], [10.188, 4.301, 6.281], [5.312, -1.004, 16.206], [1.618, 2.688, 5.44], [0.97, 7.788, 8.643], [1.845, 6.417, 8.674], [8.402, 1.753, 10.335], [4.386, 8.223, 7.367], [8.836, 3.293, 10.509], [6.209, 0.022, 7.286], [9.618, 0.896, 9.688], [0.701, 8.116, 7.108], [10.209, 9.089, 5.089], [0.678, 2.808, 11.859], [4.558, 5.181, 10.4], [6.171, 10.5, 5.656], [0.667, 1.459, 7.546], [8.12, 6.071, 10.246], [4.792, 4.971, 11.994], [4.296, 6.776, 9.981], [5.818, 1.536, 5.194], [7.659, 10.104, 5.08], [1.819, 3.884, 7.796], [4.148, 8.184, 5.744], [5.887, 1.155, 8.395], [1.2, 8.951, 5.804], [4.926, 4.071, 5.641], [9.696, 1.158, 8.136], [5.078, 9.391, 5.154], [7.211, 5.406, 12.954], [5.937, 4.438, 13.004], [1.77, 10.483, 5.816], [5.759, 2.565, 7.604], [8.912, 7.381, 17.782], [3.701, 1.131, 23.354], [-0.299, 8.135, 21.765], [6.211, 2.901, 20.089], [5.966, 4.578, 17.957], [4.917, 8.378, 19.665], [6.367, 6.381, 22.251], [6.113, -0.55, 20.216], [3.704, 4.63, 23.353], [2.558, -0.618, 23.776], [0.954, -0.597, 20.122], [5.0, 6.38, 23.723], [8.588, 6.298, 20.023], [-0.297, 4.633, 21.765], [4.952, 8.134, 21.767], [0.747, 4.694, 18.033], [-0.252, 2.881, 23.72], [7.477, 1.131, 21.962], [7.48, 4.632, 21.96], [2.078, 3.058, 18.289], [3.091, 5.013, 18.869], [6.376, 6.835, 16.422], [3.685, 2.607, 19.503], [4.794, 4.396, 19.693], [8.645, 1.012, 17.841], [0.791, 6.309, 20.085], [7.808, 2.881, 23.773], [9.977, 4.624, 19.698], [4.949, 1.132, 21.767], [2.56, 6.382, 23.775], [0.795, 8.024, 18.249], [10.098, 0.97, 14.998], [-0.302, 1.13, 21.762], [8.953, 1.13, 23.35], [2.557, 2.882, 23.778], [9.11, 7.128, 12.282], [4.999, 2.88, 23.723], [8.956, 8.13, 23.354], [8.941, -0.808, 19.764], [8.952, 4.63, 23.35], [-0.249, -0.618, 23.722], [7.609, 2.76, 18.075], [1.116, 2.882, 22.249], [2.23, 8.132, 21.963], [4.708, 4.912, 16.286], [4.952, 4.631, 21.766], [7.976, 10.322, 13.838], [5.775, 6.332, 19.963], [0.971, 3.117, 20.084], [7.81, -0.617, 23.778], [3.703, 8.132, 23.352], [6.366, -0.619, 22.252], [5.901, 1.522, 17.808], [8.219, 0.705, 15.727], [7.278, 6.291, 18.348], [8.908, 2.788, 19.681], [2.227, 1.132, 21.964], [2.23, 4.63, 21.963], [5.1, 1.12, 19.623], [5.0, -0.617, 23.724], [1.116, -0.619, 22.248], [9.802, 7.943, 19.692], [0.96, 1.211, 18.287], [7.478, 8.132, 21.969], [1.118, 6.381, 22.249], [3.19, 6.178, 16.525], [7.809, 6.379, 23.777], [-0.25, 6.383, 23.721], [6.366, 2.881, 22.249], [0.635, 6.512, 16.342], [2.022, -0.776, 18.434], [9.864, 0.919, 19.573], [0.656, -0.781, 16.626], [2.537, 1.154, 14.592], [3.199, 7.817, 18.658], [6.419, 1.34, 14.877], [2.866, 0.466, 17.035], [3.754, -0.386, 19.429], [6.797, 1.035, 12.911], [9.975, 8.495, 14.562], [8.596, 4.682, 17.982], [9.845, 4.456, 16.132], [10.059, 8.131, 16.276], [2.033, 1.504, 12.449], [8.279, 2.842, 16.17], [9.658, 9.364, 12.518], [6.384, 8.272, 18.321], [1.234, 1.07, 15.916], [5.279, 4.478, 14.509], [4.641, 1.056, 16.045], [9.744, 4.698, 12.488], [3.761, 3.261, 16.761], [1.038, 8.12, 11.914], [1.949, 6.399, 17.905], [0.814, 0.04, 11.617], [7.946, 9.181, 16.303]]}, "run_times": ["melt and quench of 2 cells with the learned potential PET-MAD, 64 runs (168 atoms): 2,389 to 7,216 s each on 4 vCPUs (AMD EPYC, Intel Xeon).", "r²SCAN relaxation, 128 runs (168 atoms): 129 to 948 s each on 16 vCPUs (AMD EPYC, Intel Xeon).", "HSE06 single point, 4 runs (168 atoms): 418 to 875 s each on 16 vCPUs (AMD EPYC, Intel Xeon)."]}